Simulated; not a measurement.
{"formula": "Zr", "space_group": "P6_3/mmc", "property": "thermal expansion", "method": {"name": "the quasi-harmonic approximation to first order (Grüneisen's relation), by finite displacements in r²SCAN", "program": "The DFT code for the forces and stresses, with our own scripts for the phonons and their sums", "known_error": "In our test of r²SCAN on 24 metals, mostly elements, the mean coefficient near 300 K was typically 10% from the measured one, and nine in ten were within 27%, while along an axis r²SCAN and PBEsol differed by up to 7 × 10⁻⁶/K in seven metals, and by 17 in a layered one."}, "notes": ["The phonons are frozen waves at 14 special wavevectors, in supercells of up to 12 atoms, with the crystal pulled and pushed by up to 0.8%.", "The modes and the stiffness are kept as at 0 K, so above 300 K a real crystal's coefficient usually rises further than these do.", "The full quasi-harmonic approximation, which lets the crystal soften as it swells, is no surer than the first order. Here it takes each frequency as a straight line in the strain, which raised its value by 1 to 8% in our test on seven cubic crystals.", "In our test, a finer set of wavevectors typically moved the Grüneisen parameter of a group of modes by under 0.1, but by up to 0.4, and its mean frequency by up to 6%.", "In a metal the axes are much less sure than their mean.", "Left out are defects, melting and other changes of phase, and any anharmonicity beyond the modes' shift with strain.", "The electrons are smeared by 0.25 eV, which weakens any anomaly that comes from the Fermi surface.", "A mean coefficient is over the directions, and at one temperature unless a range is named. The bulk moduli are Reuss's bound. Those at 0 and 300 K are the static lattice's at those temperatures' volumes, so they have only the softening that comes from swelling. The modes are grouped by frequency, and their Grüneisen parameters are weighted by heat capacity. Those, the thermal pressures and any compliances are at the volume of 0 K with zero-point motion, and the mean coefficient is the thermal pressure over three times the modulus there."], "values": {"mean_linear_expansion_at_300_K_1e-6_per_K": 6.0, "expansion_by_axis_at_300_K_1e-6_per_K": {"a": 5.5, "b": 5.5, "c": 7.2}, "thermal_pressure_by_axis_at_300_K_MPa_per_K": {"a": 1.6, "b": 1.6, "c": 1.9}, "compliances_at_0_K_per_TPa": {"S11 + S12": 5.9, "S13": -2.19, "S33": 7.58}, "mean_linear_expansion_by_temperature_1e-6_per_K": {"100 K": 4.4, "200 K": 5.7, "300 K": 6.0, "400 K": 6.2, "500 K": 6.3, "700 K": 6.4, "1000 K": 6.5, "1300 K": 6.6}, "mean_linear_expansion_from_300_to_1000_K_1e-6_per_K": 6.3, "fully_quasi_harmonic_expansion_at_300_K_1e-6_per_K": 6.2, "electrons_part_of_expansion_1e-6_per_K": 0.1, "mean_gruneisen_parameter_at_300_K": 0.98, "mean_frequency_by_third_of_the_modes_cm-1": {"lowest": 80, "middle": 133, "highest": 172}, "gruneisen_parameter_by_third_of_the_modes": {"lowest": 0.5, "middle": 1.1, "highest": 1.4}, "part_of_mean_expansion_by_third_of_the_modes_1e-6_per_K": {"lowest": 1.0, "middle": 2.2, "highest": 2.8}, "thermal_pressure_at_300_K_MPa_per_K": 1.7, "zero_point_swelling_percent_of_volume": 0.2, "volume_at_300_K_Å3_per_atom": 23.64, "density_at_300_K_g_per_cm3": 6.41, "static_bulk_modulus_GPa": 95, "bulk_modulus_at_0_K_GPa": 94, "bulk_modulus_at_300_K_GPa": 93, "heat_capacity_at_constant_pressure_at_300_K_J_per_K_mol_atoms": 24.8, "specific_heat_at_300_K_J_per_g_K": 0.272, "electrons_part_of_heat_capacity_J_per_K_mol_atoms": 0.6}, "measured": ["The measured bulk modulus is 95.3 GPa (quoted by Wang et al., arXiv:1007.4913, 2010).", "The measured heat capacity is 25.4 J/(K·mol of atoms), at 298 K, from a thermochemical table (quoted by the CRC Handbook of Chemistry and Physics, 2000).", "Measured: Grüneisen parameter 1.09.", "Measured: Grüneisen parameter 0.771.", "Measured: Grüneisen parameter 0.9 (high-temperature harmonic limit, corrected to fixed volume, thermal expansion and bulk modulus).", "Measured: bulk modulus 89.8 GPa.", "Measured: bulk modulus 94.5 GPa (adiabatic, ultrasonics).", "Measured: bulk modulus 94.7 GPa (300 K, isothermal).", "Measured: density 6.5 g/cm³ (α, hcp, 298 K).", "Measured: density 6.45 g/cm³ (given as specific gravity).", "Measured: heat capacity 25.2 J/(mol K) (273 to 373 K).", "Measured: heat capacity 25.5 J/(mol K) (hcp, 298 K).", "Measured: heat capacity 25.4 J/(mol K), or 25.4 J/(K·mol of atoms) (α (hexagonal)).", "Measured: linear thermal expansion coefficient 5.7 10⁻⁶/K (polycrystal, 298 K, CRC Handbook value).", "Measured: linear thermal expansion coefficient 5.64 10⁻⁶/K (in the basal plane, 293 K).", "Measured: linear thermal expansion coefficient 6.39 10⁻⁶/K (along c, 293 K).", "Measured: linear thermal expansion coefficient 5.9 10⁻⁶/K (273 to 373 K).", "Measured: linear thermal expansion coefficient 5.6 10⁻⁶/K (α (hcp), in the basal plane).", "Measured: linear thermal expansion coefficient 6.96 10⁻⁶/K (hcp, along c, 293 K).", "Measured: linear thermal expansion coefficient 5.8 10⁻⁶/K (alpha, hcp, 293 to 373 K).", "Measured: linear thermal expansion coefficient 5.65 10⁻⁶/K (α, hcp, in the basal plane).", "Measured: linear thermal expansion coefficient 6.96 10⁻⁶/K (α, along c).", "Measured: volume 23.28 Å³/atom (diffraction)."], "structure": {"cell": {"a": 3.246, "c": 5.153}, "sites": [["Zr", "2c", "1/3", "2/3", 0.25]], "relaxed_in": "r²SCAN", "starting_structure": "a measured one from the Crystallography Open Database"}, "ground_state": {"method": "r²SCAN", "program": "dft", "energy_above_hull_meV_per_atom": 12, "magnetic_order": "none"}, "notes_on_the_results": {"notes": ["The wavevectors were chosen by the learned potentials PET-OMAD and PET-MAD, which give 7.0 and 4.9 × 10⁻⁶/K for the mean coefficient, on structures that the potentials relaxed and DFT didn't. In our tests such a set typically missed a denser one's mean coefficient by 1%, and one time in ten by 4%, and an axis by three times as much.", "Modes with a negative Grüneisen parameter cancel 2% of what the rest adds to the mean coefficient.", "In DFT the crystal passes our test of stability at the wavevectors that give these numbers, near the volume that zero-point motion gives it. It is stable throughout the zone in the learned potentials PET-OMAD, PET-MAD and PET-OMat, on structures that the potentials relaxed and DFT didn't.", "A separate calculation of its harmonic spectrum, by frozen waves, found no imaginary mode at its own wavevectors.", "The remaining notes are on the crystal's structure and ground state.", "r²SCAN puts another form of this element lower, and its energy above the hull is measured from that."]}, "run_times": {"this_property": ["The learned potential PET-OMAD, relaxation, and quasi-harmonic phonons in supercells (2-atom unit cell): 22 s on 4 vCPUs (Intel Xeon).", "The learned potential PET-MAD, relaxation, and quasi-harmonic phonons in supercells (2-atom unit cell): 23 s on 4 vCPUs (Intel Xeon).", "The learned potential PET-OMat, relaxation, and quasi-harmonic phonons in supercells (2-atom unit cell): 17 s on 4 vCPUs (Intel Xeon).", "r²SCAN single point, 18 runs: from 5 s (2 atoms, 5,733 k-points) to 28 s (4 atoms, 300 k-points) on 4 vCPUs, summing to 4.1 min.", "r²SCAN single point, 72 runs (12 atoms): from 17 s (100 k-points) to 42 s (120 k-points) on 16 vCPUs, summing to 30 min.", "Together these used 8.5 vCPU-hours."]}}